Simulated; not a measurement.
{"formula": "Mo", "space_group": "Im-3m", "property": "lattice thermal conductivity", "of": {"temperature_K": 600}, "method": {"name": "the phonons' Boltzmann equation with three-phonon, four-phonon and isotope scattering but none by electrons, and wave-like tunnelling between branches, on forces from r²SCAN", "program": "The DFT code, phono3py 4.13 and FourPhonon 1.3, with our own scripts for the force constants", "known_error": "In our test on six metals, against the lattice's part in published calculations that have the electrons' scattering, three came within 15% and three were about 2 to 4 times too high, and four carbides and nitrides that we checked for their high values were 4 to 9 times too high."}, "notes": ["The conductivity is a mean over directions, for the perfect lattice as it is at 0 K, whether or not that survives to this temperature.", "The force constants were fitted to the forces in 66 randomly displaced supercells.", "In r²SCAN the crystal has no gap, or one of under 0.1 eV. Heat that electrons carry, which is most of a good metal's, is left out, and so is their scattering of phonons. In our test, InAs, InSb and black phosphorus, whose calculated gaps are under 0.1 eV, came within 13% of their measured conductivities. Cu, TiC and θ-TaN came within 15% of the lattice's part in published calculations that have that scattering, but W was 4 times as high. Al was about 2 to 3.5 times as high as published even without it.", "The strongest bonds set the cubic forces' share, which says little of a loosely held atom.", "The carriers' medians are weighted by the heat that each mode carries, and that of the free path needn't be the product of the other two. These medians follow whichever modes still carry the heat, so more scattering can raise them.", "Branches are counted from the lowest at each wavevector.", "The phonons' mesh has 29,791 wavevectors, and a listed mode's share of the heat is that of all its equivalent wavevectors together. The modes nearest Γ also stand for the longer waves that the mesh misses, so their shares, and those of the lowest frequencies, depend on the mesh. The four-phonon rates are sampled at random, so the lifetime and share of a mode that is scattered mostly that way can be far off.", "The grains' walls are taken to scatter every phonon.", "The heat capacity and the diffusivity too are the vibrations' alone.", "The supercells' electrons are smeared by 0.2 eV, which weakens any anomaly that comes from the Fermi surface.", "Wavevectors q are in the reciprocal axes of the conventional cell."], "caution": "Some of these results are doubtful; see the notes after them.", "values": {"conductivity_W_per_m_K": 57, "isotopically_pure_conductivity_W_per_m_K": 110, "conductivity_in_100_nm_grains_W_per_m_K": 36, "lattice_thermal_diffusivity_mm2_per_s": 22, "isochoric_heat_capacity_MJ_per_m3_K": 2.6, "heat_carriers": {"median_free_path_nm": 53, "median_speed_km_per_s": 3.0, "median_lifetime_ps": 13, "percent_of_heat_capacity_that_carries_half_the_heat": 11}, "frequency_below_which_heat_is_carried_cm-1": {"50%": 148, "90%": 212}, "percent_of_heat_by_frequency_cm-1": {"0 to 25": 2, "25 to 50": 4, "50 to 75": 4, "75 to 100": 7, "100 to 125": 14, "125 to 150": 20, "150 to 175": 18, "175 to 200": 16, "200 to 225": 9, "225 to 250": 6}, "percent_of_heat_by_branch": {"1": 36, "2": 31, "3": 32}, "modes_that_carry_the_most_heat": [{"branch": 3, "at": "q = (1/31, 1/31, 0)", "equivalent_wavevectors": 12, "frequency_cm-1": 31, "speed_km_per_s": 6.4, "lifetime_ps": 150, "percent_of_heat": 2.0}, {"branch": 1, "at": "q = (1/31, 1/31, 0)", "equivalent_wavevectors": 12, "frequency_cm-1": 16, "speed_km_per_s": 3.3, "lifetime_ps": 230, "percent_of_heat": 0.8}, {"branch": 3, "at": "q = (5/31, 2/31, 1/31)", "equivalent_wavevectors": 48, "frequency_cm-1": 120, "speed_km_per_s": 6.0, "lifetime_ps": 21, "percent_of_heat": 0.8}, {"branch": 3, "at": "q = (6/31, 3/31, 1/31)", "equivalent_wavevectors": 48, "frequency_cm-1": 144, "speed_km_per_s": 5.5, "lifetime_ps": 24, "percent_of_heat": 0.7}, {"branch": 3, "at": "q = (4/31, 3/31, 1/31)", "equivalent_wavevectors": 48, "frequency_cm-1": 109, "speed_km_per_s": 5.9, "lifetime_ps": 19, "percent_of_heat": 0.7}, {"branch": 3, "at": "q = (3/31, 2/31, 1/31)", "equivalent_wavevectors": 48, "frequency_cm-1": 81, "speed_km_per_s": 6.2, "lifetime_ps": 18, "percent_of_heat": 0.7}, {"branch": 3, "at": "q = (2/31, 1/31, 1/31)", "equivalent_wavevectors": 24, "frequency_cm-1": 53, "speed_km_per_s": 6.4, "lifetime_ps": 31, "percent_of_heat": 0.6}, {"branch": 3, "at": "q = (5/31, 4/31, 1/31)", "equivalent_wavevectors": 48, "frequency_cm-1": 136, "speed_km_per_s": 5.4, "lifetime_ps": 21, "percent_of_heat": 0.6}], "heat_capacity_weighted_anharmonic_linewidth_percent_of_frequency": 0.19, "cubic_forces_at_classical_thermal_displacements_percent_of_harmonic": 13, "four_phonon_percent_of_heat_carrying_phonons_scattering": 16, "tunnelling_percent_of_conductivity": 0}, "structure": {"cell": {"a": 3.151}, "sites": [["Mo", "2a", 0, 0, 0]], "relaxed_in": "r²SCAN", "starting_structure": "a measured one from the Crystallography Open Database"}, "ground_state": {"method": "r²SCAN", "program": "dft", "energy_above_hull_meV_per_atom": 0, "magnetic_order": "none"}, "notes_on_the_results": {"notes": ["Its phonons live so long that scattering by electrons, which is left out, may well dominate. So the conductivity may be several times too high, and fall too fast with temperature.", "The conductivity would be 30% higher without four-phonon scattering, and 19% lower in the relaxation-time approximation.", "A separate calculation of its harmonic spectrum, by frozen waves, found no imaginary mode at its own wavevectors."]}, "run_times": {"this_property": ["Drawing of randomly displaced supercells: 1 s on 4 vCPUs (AMD EPYC).", "r²SCAN single point, 66 runs: from 10 s (21 atoms, 48 k-points) to 1.7 min (30 atoms, 120 k-points) on 16 vCPUs, summing to 31 min.", "r²SCAN single point, 4 runs: from 36 s (16 atoms, 72 k-points) to 41 s (20 atoms, 48 k-points) on 4 vCPUs (AMD EPYC), summing to 2.5 min.", "phono3py and FourPhonon, phonon Boltzmann transport with three-phonon scattering and randomly sampled four-phonon processes, after a fit of force constants to given forces (1 atom, 29,791 three-phonon q-points): 9.8 min on 16 vCPUs (Intel Xeon).", "Together these used 11 vCPU-hours."]}}